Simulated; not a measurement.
{"formula": "Ta6Mo5Zn", "space_group": "Immm", "property": "electric field gradients and quadrupole couplings", "method": {"name": "r²SCAN", "program": "dft", "known_error": "In our tests on 74 crystals, 83 quadrupole couplings of various elements lay typically 10% from the measured ones, and within 25% four times in five, though small ones can be far off."}, "notes": ["The gradients are for atoms at rest. Vzz is the tensor's principal value of largest size. A coupling is the size of eQVzz/h, for the isotope's tabulated quadrupole moment Q (Stone, IAEA, INDC(NDS)-0833, 2021). A site's number counts its element's sites in the structure's order.", "Spin–orbit coupling is left out, which can move the gradients at and beside Ta. In our tests it moved some heavy elements' by next to nothing, and Bi's in Bi₂Se₃ by over half."], "caution": "Some of these results are doubtful; see the notes after them.", "structure": {"cell": {"a": 4.516, "b": 6.444, "c": 13.664}, "sites": [["Ta", "4g", 0, 0.2416, 0], ["Ta", "8l", 0, 0.2527, 0.3319], ["Mo", "2b", 0, 0.5, 0.5], ["Mo", "4i", 0, 0, 0.1676], ["Mo", "4j", 0.5, 0, 0.3391], ["Zn", "2c", 0.5, 0.5, 0]], "relaxed_in": "r²SCAN", "starting_structure": "a calculated one from the Alexandria database"}, "values": {"sites": {"Ta1": {"Vzz_1e21_V_per_m2": 10.8, "asymmetry": 0.37, "isotope": "181Ta", "quadrupole_coupling_size_MHz": 826, "highest_NQR_line_MHz": 175}, "Ta2": {"Vzz_1e21_V_per_m2": -5.67, "asymmetry": 0.92, "isotope": "181Ta", "quadrupole_coupling_size_MHz": 435, "highest_NQR_line_MHz": 84.6}, "Mo1": {"Vzz_1e21_V_per_m2": 8.23, "asymmetry": 0.19, "isotope": "95Mo", "quadrupole_coupling_size_MHz": 4.38, "highest_NQR_line_MHz": 1.3}, "Mo2": {"Vzz_1e21_V_per_m2": -0.94, "asymmetry": 0.47, "isotope": "95Mo", "quadrupole_coupling_size_MHz": 0.498, "highest_NQR_line_MHz": 0.144}, "Mo3": {"Vzz_1e21_V_per_m2": -4.46, "asymmetry": 0.96, "isotope": "95Mo", "quadrupole_coupling_size_MHz": 2.37, "highest_NQR_line_MHz": 0.632}, "Zn": {"Vzz_1e21_V_per_m2": 0.63, "asymmetry": 0.36, "Vzz_axis": "along b", "isotope": "67Zn", "quadrupole_coupling_size_MHz": 1.84, "highest_NQR_line_MHz": 0.54}}}, "ground_state": {"method": "r²SCAN", "program": "dft", "energy_above_hull_meV_per_atom": 44, "magnetic_order": "none"}, "notes_on_the_results": {"notes": ["At Zn, a coarser mesh of k-points changes the gradient by 9%.", "At Ta1, Ta2, Mo1, Mo2 and Mo3, a coarser mesh of k-points may change the gradient by up to a quarter, or by 0.04 × 10²¹ V/m² where it is small.", "Where the asymmetry is near 1, Vzz's sign and axis say little."]}, "run_times": {"this_property": ["r²SCAN single point with electric field gradients, 2 runs (12 atoms): 14 s (480 k-points) and 18 s (960 k-points) on 16 vCPUs (AMD EPYC)."]}}